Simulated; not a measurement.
{"formula": "Cu2ZnSiTe4", "space_group": "I-42m", "property": "point defect", "of": {"defect": "Zn on Si's site"}, "method": {"name": "r²SCAN+rVV10 supercell at one k-point, searched from several starting structures in PBEsol, corrected for its size, and set against HSE06's band edges, with the energies of the states that are stable or nearly so from a larger supercell of 128 atoms", "program": "VASP 6.6.1, with our DFT code for the band edges and the permittivity, and pydefect 0.10.1 for the correction", "known_error": "This sort of defect wasn't checked systematically, but donors' levels deeper than 0.1 eV were 0.4 eV from measured ones on average, and anion vacancies' 0.6 eV; formation energies were 0.5 eV off for Schottky and Frenkel pairs, nearly all in halides, and a like calculation of neutral oxygen vacancies was 0.8 eV off; those tests had no larger supercell."}, "notes": ["Charges from 0 to −2 were calculated, in a supercell of 48 atoms whose images lie 11.1 Å apart. There, at one mean-value k-point, away from Γ, VASP relaxed eight defect structures with PBEsol, and then, with r²SCAN+rVV10, the best at each charge that the defect held. A relaxation stops, often at its first step in the second functional, once it is predicted to gain under 4 meV more in the first or 8 meV in the second, and that gain is counted. One that runs out of steps may have up to 50 meV left. The size correction (after Kumagai and Oba) uses a static permittivity of 12.6 to 12.7 by axis.", "The remaining notes are on the crystal's structure and ground state.", "r²SCAN+rVV10 puts Cu's and Ag's filled d levels too high, so such a compound's gap is typically 0.6 to 1.1 eV too narrow, and can close.", "With spin–orbit coupling a gap in r²SCAN+rVV10 is usually too narrow, so it needn't be nearer the real one than the gap without."], "caution": "Some of these results are doubtful; see the notes after them.", "values": {"host_band_gap_eV": 1.03, "stable_charges": [0, -1, -2], "further_charges_may_be_stable": true, "transition_levels": [{"charges": "0/-1", "above_valence_band_eV": 0.14, "below_conduction_band_eV": 0.9, "kind": "probably a shallow acceptor"}, {"charges": "-1/-2", "above_valence_band_eV": 0.33, "below_conduction_band_eV": 0.7}], "formation_energy_with_fermi_level_at_valence_band_top_eV": {"0": 1.13, "-1": 1.26, "-2": 1.59}, "formation_energy_with_fermi_level_in_mid_gap_eV": 0.56, "growth_for_these_energies": {"favours_the_defect": "most", "chemical_potentials_from_elements_at_0_K_eV": {"Zn": -0.92, "Si": -0.02}, "in_equilibrium_with": ["the phases into which the crystal would decompose, in its place", "solid ZnTe from the Materials Project", "solid Cu₃SiTe₄ from Alexandria"]}, "unpaired_electrons": {"0": 0, "-1": 1, "-2": 0}}, "structure": {"cell": {"a": 5.947, "c": 11.842}, "sites": [["Cu", "4d", 0, 0.5, 0.25], ["Zn", "2a", 0, 0, 0], ["Si", "2b", 0, 0, 0.5], ["Te", "8i", 0.2422, 0.2422, 0.3703]], "relaxed_in": "r²SCAN+rVV10", "starting_structure": "a calculated one from the Materials Project"}, "ground_state": {"method": "r²SCAN+rVV10", "program": "our DFT code", "energy_above_hull_meV_per_atom": 11, "magnetic_order": "none"}, "notes_on_the_results": {"notes": ["Aligned by the mean electrostatic potential, HSE06's valence-band top lies 0.42 eV below r²SCAN+rVV10's, and its conduction-band bottom 0.11 eV above r²SCAN+rVV10's, whose gap is 0.50 eV with the supercell's settings. These values leave out spin–orbit coupling, which narrows the ground state's gap by 0.17 eV. Unless it is said below, a deep level stays put while those edges move, so its depth changes by that edge's shift.", "With r²SCAN+rVV10, VASP also relaxed the states that are stable or nearly so in a larger supercell, of 128 atoms whose images lie 16.8 Å apart, and corrected them likewise. That changed their energies by +0.02 eV at 0, +0.06 eV at −1 and +0.03 eV at −2. The results include those changes, while the structures, the relaxation that follows a capture and any other state's energy are the first cell's. Counting from the valence-band top, the first cell alone gave (0/−1) at 0.10 eV; (−1/−2) at 0.36 eV.", "At a charge of 0 and −1 the hole has a wide orbital made of the band's own states, so that hole's energy is counted from the valence-band top, and moves with it from r²SCAN to HSE06.", "At a charge of −2, it has 4 Te at 2.61 Å, where Si had 4 Te at 2.55 Å. At a charge of −1, with one unpaired electron, it has 4 Te at 2.59 Å, where Si had 4 Te at 2.55 Å. At a charge of 0, it has 4 Te at 2.59 to 2.63 Å, where Si had 4 Te at 2.55 Å.", "These energies put the crystal 11 meV per atom above its competing phases of other formulas, which is within the functional's error, so it is taken as level with them, which narrows the chemical potentials' range or fixes them.", "The following capture's numbers are only for information, and aren't settled, since a carrier has a wide orbital, which so small a cell confines. At a charge of −1 the defect can capture an electron from the conduction-band bottom, which frees 0.70 eV. The atoms then move, by 0.9 amu^½ Å in mass-weighted distance, and give 0.04 eV to phonons, so the emission peaks at 0.66 eV. Of that relaxation, 0.02 eV is the correction for the cell's size, mostly for the ions' polarisation beyond it. The motion and its forces are only those within the cell. They relax too little within the cell for the phonons' energy to be told from noise, but by a classical estimate the band is 0.10 eV wide at half its height at 300 K. As it came, that energy is 21 meV, for a Huang–Rhys factor of 1.8, which is only for information. The two states' parabolas cross 3.0 eV up, which is the classical barrier to capture without light. Any error in HSE06's gap passes into these energies.", "No run was made at a positive charge, since the search stops where PBEsol shows no level of the defect's own for more holes, so such a state isn't ruled out.", "With the Fermi level less than 0.23 eV below the conduction-band bottom its energy is below zero, so it would form until it had pushed the Fermi level back.", "The level (0/−1) is probably shallow, since nearly all of its depth is the correction for the cell's size. The charge −1 is stable by only 0.10 eV, which is within this method's error, so it may not be stable at all. Only the nearest neighbours are listed, so longer bonds may be left out."]}, "run_times": {"this_property": ["Our DFT code, r²SCAN single point, 2 runs (8 atoms): 11 s (200 k-points) and 14 s (75 k-points) on 4 vCPUs (Intel Xeon).", "Our DFT code, r²SCAN single point with band energies, 3 runs (8 atoms): from 9 s (5×5×5 k-mesh, bands at 4 k-points) to 24 s (147 k-points, bands at 70 k-points) on 4 vCPUs (Intel Xeon 6975P-C), summing to 44 s.", "Our DFT code, HSE06 single point with band energies (8 atoms, 75 k-points, bands at 3 k-points): 61 s on 16 vCPUs (AMD EPYC).", "Our DFT code, r²SCAN DFPT Γ-point phonons, permittivity and Born charges with their ground state (8 atoms, 200 k-points, further k-points of its own for the field's response): 5.5 min on 4 vCPUs (Intel Xeon Platinum 8488C).", "pydefect, finite-size charge corrections, 9 runs: 2 to 3 s each on 4 vCPUs, summing to 22 s.", "Its runs, timed or not, include those on the perfect crystal, and any on an element, but not those behind its hull of competing phases."]}}